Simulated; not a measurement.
{"formula": "BaYb2CuO5", "space_group": "Pnma", "property": "a calculation that gave no result", "of": "relaxed structure and ground state", "method": {"name": "vdW-DF-cx", "program": "VASP 6.6.1", "in_general": "The crystal is relaxed with density functional theory in VASP, a plane-wave PAW code, using vdW-DF-cx, a nonlocal van der Waals functional, with spin. DFT starts from a learned potential's guess (PET-MAD or PET-OMat) where that lies near the starting structure, and from the starting structure too where the guess goes far. A few collinear magnetic orders are tried wherever a moment survives, and the relaxation keeps the starting symmetry unless such an order lowers it. All this is at 0 K, for perfectly ordered crystals, without zero-point energy, spin–orbit coupling or a Hubbard U. VASP gives the energies, forces and stresses, and our own optimiser moves the atoms and the cell, with the stress corrected for the finite cutoff."}, "notes": ["Its times may leave out other runs that it had begun."], "structure": {"relaxed_in": null, "starting_structure": "a measured one from the Crystallography Open Database", "before_relaxation": {"space_group": "Pnma", "cell": {"a": 12.065, "b": 5.615, "c": 7.057}, "sites": [["Ba", "4c", 0.0952, 0.25, 0.0708], ["Yb", "4c", 0.2116, 0.25, 0.6176], ["Yb", "4c", 0.4262, 0.25, 0.8972], ["Cu", "4c", 0.3406, 0.25, 0.2874], ["O", "4c", 0.3989, 0.25, 0.5847], ["O", "8d", 0.0671, 0.5065, 0.6649], ["O", "8d", 0.2279, 0.0025, 0.3594]]}}, "notes_on_the_results": {"notes": ["It was stopped before it finished."]}, "run_times": {"this_calculation": ["The learned potential PET-MAD, first guess at the structure, which DFT may not use (36 atoms): 11 s on 4 vCPUs (Intel Xeon).", "VASP, vdW-DF-cx single point (36 atoms, 12 k-points, spin-polarised, light settings): 2.0 h on 32 vCPUs (AMD EPYC).", "The learned potential PET-OMat, finite-difference Hessian to precondition DFT's relaxation (36 atoms): 19 s on 4 vCPUs (Intel Xeon).", "VASP, vdW-DF-cx relaxation, unfinished (36 atoms, 48 k-points, spin-polarised): 10 h on 32 vCPUs (AMD EPYC).", "Together these used 385 vCPU-hours."]}}